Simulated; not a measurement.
{"formula": "Na4Yb2GeP4", "space_group": "Cc", "property": "Bader charges", "method": {"name": "r²SCAN, with Bader's analysis of the density", "program": "our DFT code", "known_error": "In our tests on over 100 crystals, our DFT code's and VASP's mean charges of an element differed by 0.01 e in the median, and by about 0.3 e at most, in perchlorates, where our DFT code's match a calculation with all the electrons."}, "notes": ["A Bader charge is not an oxidation state: in a salt it's usually smaller, and in an alloy it also counts how the atoms share the space.", "Our own script averages the atoms' charges, and gives any maximum of the density on a bond between two like atoms of a non-metal or metalloid to those atoms.", "Electrons between the atoms, as in an electride, count as an atom's unless the density has a maximum there.", "The values leave out spin–orbit coupling.", "The remaining notes are on the crystal's structure and ground state.", "r²SCAN binds trivalent Yb too weakly, by about 0.6 eV for each Yb atom beyond its usual error, and divalent YbCl₂ by 0.4, in our tests against measurement.", "r²SCAN puts ytterbium's filled 4f states too high, which often closes a gap, and then makes its magnetic order unreliable."], "caution": "The crystal's structure or ground state is in some doubt; see the notes after the results.", "structure": {"cell": {"a": 9.189, "b": 15.804, "c": 6.887, "beta": 93.15}, "sites": [["Na", "4a", 0, 0.0716, 0], ["Na", "4a", 0.0859, 0.2335, 0.7159], ["Na", "4a", 0.0914, 0.4259, 0.5641], ["Na", "4a", 0.2993, 0.3575, 0.0326], ["Yb", "4a", 0.0033, 0.2635, 0.2212], ["Yb", "4a", 0.29, 0.0224, 0.7113], ["Ge", "4a", 0.2979, 0.1658, 0.3288], ["P", "4a", 0.0012, 0.4077, 0.9666], ["P", "4a", 0.0837, 0.0939, 0.4156], ["P", "4a", 0.2896, 0.3047, 0.4369], ["P", "4a", 0.3031, 0.1595, 0.9822]], "relaxed_in": "r²SCAN", "starting_structure": "a guess, made by putting other elements into another crystal's structure, and relaxing or resizing it with learned potentials"}, "values": {"mean_charges_e": {"Na": 0.81, "Yb": 1.43, "Ge": 0.53, "P": -1.66}, "mean_basin_volumes_Å3": {"Na": 10.5, "Yb": 17.7, "Ge": 15.7, "P": 39.1}}, "ground_state": {"method": "r²SCAN", "program": "our DFT code", "energy_above_hull_meV_per_atom": 35, "magnetic_order": "ferromagnetic", "kind_of_order_is_decided_in_this_method": false}, "notes_on_the_results": {"notes": ["The remaining notes are on the crystal's structure and ground state.", "The magnetic order is undecided, since no order with opposed spins was tried. DFT often gives a metal weak moments that the real one lacks, so this one's may not be real.", "Spin–orbit coupling takes the ground state's density of states at the Fermi level from 0.40 to 1.70 per eV per atom. So large a change may come from a sharp peak, and is then unreliable.", "The moments vanish in a run with spin–orbit coupling, so the magnetic order that is given may exist only without it.", "Its moment on Yb probably comes from its 4f states lying too high, since divalent Yb has none."]}, "run_times": {"this_property": ["Our DFT code, r²SCAN single point with Bader charges (22 atoms, 192 k-points, spin-polarised): 6.8 min on 16 vCPUs (AMD EPYC)."]}}